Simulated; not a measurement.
{"formula": "Sr2CuZn5", "space_group": "Cmcm", "property": "electric field gradients and quadrupole couplings", "method": {"name": "r²SCAN", "program": "dft", "known_error": "In our tests on 74 crystals, 83 quadrupole couplings of various elements lay typically 10% from the measured ones, and within 25% four times in five, though small ones can be far off."}, "notes": ["The gradients are for atoms at rest. Vzz is the tensor's principal value of largest size. A coupling is the size of eQVzz/h, for the isotope's tabulated quadrupole moment Q (Stone, IAEA, INDC(NDS)-0833, 2021). A site's number counts its element's sites in the structure's order."], "caution": "Some of these results are doubtful; see the notes after them.", "structure": {"cell": {"a": 4.501, "b": 16.62, "c": 9.026}, "sites": [["Sr", "4a", 0, 0, 0], ["Sr", "4c", 0, 0.2022, 0.25], ["Cu", "4c", 0, 0.5613, 0.25], ["Zn", "4c", 0, 0.4074, 0.25], ["Zn", "8f", 0, 0.182, 0.6111], ["Zn", "8f", 0, 0.3481, 0.5176]], "relaxed_in": "r²SCAN", "starting_structure": "a calculated one from the Alexandria database"}, "values": {"sites": {"Sr1": {"Vzz_1e21_V_per_m2": 3.66, "asymmetry": 0.55, "isotope": "87Sr", "quadrupole_coupling_size_MHz": 27.0, "highest_NQR_line_MHz": 4.38}, "Sr2": {"Vzz_1e21_V_per_m2": -3.2, "asymmetry": 0.67, "isotope": "87Sr", "quadrupole_coupling_size_MHz": 23.6, "highest_NQR_line_MHz": 3.78}, "Cu": {"Vzz_1e21_V_per_m2": 5.32, "asymmetry": 0.63, "Vzz_axis": "along a", "isotope": "63Cu", "quadrupole_coupling_size_MHz": 28.3, "highest_NQR_line_MHz": 15.0}, "Zn1": {"Vzz_1e21_V_per_m2": -2.37, "asymmetry": 0.92, "isotope": "67Zn", "quadrupole_coupling_size_MHz": 6.99, "highest_NQR_line_MHz": 1.87}, "Zn2": {"Vzz_1e21_V_per_m2": 4.3, "asymmetry": 0.01, "isotope": "67Zn", "quadrupole_coupling_size_MHz": 12.7, "highest_NQR_line_MHz": 3.8}, "Zn3": {"Vzz_1e21_V_per_m2": 3.46, "asymmetry": 0.42, "isotope": "67Zn", "quadrupole_coupling_size_MHz": 10.2, "highest_NQR_line_MHz": 2.97}}}, "ground_state": {"method": "r²SCAN", "program": "dft", "energy_above_hull_meV_per_atom": 62, "magnetic_order": "none"}, "notes_on_the_results": {"notes": ["By Löwdin's projections, Cu's d orbitals hold 9.81 electrons, and dxy + dx²−y² − (dxz + dyz)/2 − dz² is −0.01, with z along the axis of Vzz. These counts move charge from anions to cations, so they compare only between sites with like neighbours, and to about 0.03 electron. A positive imbalance makes Vzz more positive, but uneven p orbitals, which aren't counted, often outweigh it.", "At Sr1, Sr2, Zn1, Zn2 and Zn3, a coarser mesh of k-points may change the gradient by up to a quarter, or by 0.04 × 10²¹ V/m² where it is small.", "Where the asymmetry is near 1, Vzz's sign and axis say little."]}, "run_times": {"this_property": ["r²SCAN single point with electric field gradients, 2 runs (16 atoms): 13 s (270 k-points) and 34 s (600 k-points) on 16 vCPUs.", "r²SCAN single point (16 atoms, 270 k-points): 37 s on 16 vCPUs (Intel Xeon).", "Together these used 22 vCPU-minutes."]}}